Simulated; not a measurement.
{"formula": "ScGa7N8", "space_group": "Cm", "property": "elastic stiffness", "method": {"name": "r²SCAN, from the stresses under strains of about 1% with the atoms relaxed, at 0 K", "program": "dft", "known_error": "In our tests of r²SCAN on semiconductors and insulators without moments, the bulk modulus was typically 6% from the measured one (167 crystals), and the shear modulus 4%, mostly too high (57)."}, "notes": ["The constants are the independent ones, in Voigt's notation, with x along a and y in the plane of a and b.", "The first three moduli are a polycrystal's, as Hill's means of Reuss's and Voigt's bounds, and they give the sound speeds and the Debye temperature. The hydrostatic bulk modulus is a single crystal's, in the limit of zero pressure. The minimum conductivity is Cahill's estimate of what vibrations alone would carry in the same solid fully disordered, at high temperature, and isn't the crystal's.", "An elastically stable crystal can still have unstable vibrations.", "The remaining notes are on the crystal's structure and ground state.", "The gap in r²SCAN is typically 20 to 30% too narrow, by our tests."], "structure": {"cell": {"a": 10.434, "b": 6.445, "c": 7.64, "beta": 133}, "sites": [["Sc", "2a", 0, 0, 0], ["Ga", "2a", 0.0884, 0, 0.6671], ["Ga", "2a", 0.504, 0, 0.0043], ["Ga", "2a", 0.5812, 0, 0.6645], ["Ga", "4b", 0.2518, 0.2526, 0.5012], ["Ga", "4b", 0.338, 0.248, 0.1709], ["N", "2a", 0.1984, 0, 0.9997], ["N", "2a", 0.2771, 0, 0.6679], ["N", "2a", 0.6937, 0, 0.0023], ["N", "2a", 0.7623, 0, 0.6538], ["N", "4b", 0.027, 0.2599, 0.1763], ["N", "4b", 0.4406, 0.2518, 0.5021]], "relaxed_in": "r²SCAN", "starting_structure": "an ordered model of a disordered alloy, made by putting other elements into a structure from the Materials Project or the Crystallography Open Database and relaxing it with the learned potential PET-OMat"}, "values": {"bulk_modulus_GPa": 187, "shear_modulus_GPa": 95.0, "young_modulus_GPa": 244, "poisson_ratio": 0.28, "elastically_stable": true, "elastic_constants_GPa": {"C11": 336, "C12": 110, "C13": 109, "C22": 322, "C23": 131, "C33": 326, "C44": 95.3, "C55": 85.1, "C66": 86.1, "C15": -1.3, "C25": 2.7, "C35": -0.7, "C46": 2.1}, "density_g_per_cm3": 5.7, "hydrostatic_bulk_modulus_GPa": 187, "bulk_modulus_bounds_GPa": [187, 187], "shear_modulus_bounds_GPa": [94.4, 95.6], "universal_anisotropy_index": 0.06, "bulk_over_shear_modulus": 1.97, "young_moduli_along_x_y_z_GPa": [284, 255, 258], "linear_compressibilities_along_x_y_z_per_TPa": [1.83, 1.77, 1.75], "longitudinal_sound_speed_km_per_s": 7.42, "transverse_sound_speed_km_per_s": 4.08, "mean_sound_speed_km_per_s": 4.55, "debye_temperature_K": 596, "minimum_lattice_thermal_conductivity_W_per_m_K": 1.7}, "ground_state": {"method": "r²SCAN", "program": "dft", "energy_above_hull_meV_per_atom": 71, "magnetic_order": "none"}, "run_times": {"this_property": ["r²SCAN relaxation in a fixed cell for the elastic constants, 9 runs (16 atoms, 100 k-points): from 9 s (2 steps) to 23 s (4 steps) on 16 vCPUs (AMD EPYC), summing to 2.4 min."]}}